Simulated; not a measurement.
{"formula": "SrAs2S4", "space_group": "P1", "property": "spin–orbit splittings at the band edges", "method": {"name": "r²SCAN with spin–orbit coupling", "program": "dft", "known_error": "In our tests on 11 semiconductors with no atom heavier than tellurium, r²SCAN's split-off energies were typically 5% under the measured ones (in Carrier and Wei, arXiv:cond-mat/0403409), while its gaps are usually too narrow, and its spin splittings have had only one test against measurement (Sakano et al., arXiv:1205.3005)."}, "notes": ["The bands, and so the gap, were made self-consistent with spin–orbit coupling, with no atom moved.", "Coordinates of k are in the reciprocal axes of the conventional cell.", "The remaining notes are on the crystal's structure and ground state.", "The gap in r²SCAN+rVV10 is typically 20 to 30% too narrow, by our tests."], "caution": "The crystal's structure or ground state is in some doubt; see the notes after the results.", "structure": {"cell": {"a": 5.603, "b": 5.899, "c": 5.853, "alpha": 102.33, "beta": 92.82, "gamma": 108.13}, "sites": [["Sr", "1a", 0, 0, 0], ["As", "1a", 0.427, 0.8436, 0.4466], ["As", "1a", 0.7703, 0.42, 0.2959], ["S", "1a", 0.0127, 0.8449, 0.4764], ["S", "1a", 0.3704, 0.435, 0.3946], ["S", "1a", 0.4677, 0.8957, 0.0878], ["S", "1a", 0.8062, 0.4319, 0.9321]], "relaxed_in": "r²SCAN+rVV10", "starting_structure": "a calculated one from the Materials Project"}, "values": {"r²SCAN_gap_without_the_coupling_eV": 1.56, "r²SCAN_gap_with_the_coupling_eV": 1.54, "valence_top_at": "near k = (0.15, 0.05, −0.51)", "conduction_bottom_at": "near k = (0.42, −0.2, 0.47)", "valence_spin_splitting_meV": 21, "conduction_spin_splitting_meV": 19}, "ground_state": {"method": "r²SCAN+rVV10", "program": "dft", "energy_above_hull_meV_per_atom": 63, "magnetic_order": "none"}, "notes_on_the_results": {"notes": ["Without the coupling, neither edge is a threefold level that lies clear of the other bands, so no split-off energy is given.", "Spins at the valence edge: the band's two branches lie 21 meV apart. The edge lies 0.200 Å⁻¹ from the zone-boundary point k = (0, 0, 0.5), where time reversal makes them meet, and 53 meV higher than the band there. That is more than the splitting, so the edge has been moved by something else, and no linear coefficient describes it. Close to that point the band's branches part by 2αk, with α of 0.10 eV Å along [1 2 0], under 0.05 roughly along [3 −1 0], and next to nothing at right angles to both, which doesn't count as the edge's.", "Spins at the conduction edge: the band's two branches lie 19 meV apart, with their spins along [1 3 −3]. The edge is a valley away from the k-points at which time reversal makes them meet, so it has no linear coefficient. Of such points the band comes nearest to the edge at the zone-boundary point k = (0.5, 0, −0.5), 182 meV higher, near which its branches part by 2αk, with α of 0.26 eV Å roughly along [3 1 0] and next to nothing across it.", "The remaining notes are on the crystal's structure and ground state.", "The crystal's relaxation moved far from the starting structure."]}, "run_times": {"this_property": ["r²SCAN single point, 2 runs (7 atoms): 7 s (48 k-points) and 25 s (240 k-points) on 4 vCPUs (AMD EPYC).", "r²SCAN single point with band energies, 3 runs (7 atoms, 48 k-points): from 16 s (bands at 60 k-points) to 25 s (bands at 150 k-points) on 4 vCPUs (AMD EPYC), summing to 59 s.", "r²SCAN+SOC single point with band energies (7 atoms, 48 k-points, with a search for the band edges over many further k-points): 30 s on 16 vCPUs (AMD EPYC).", "Together these used 14 vCPU-minutes."]}}